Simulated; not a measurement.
{"series": "Ions by the loss of O from ReO2Fₙ, in the gas", "what_changes": "the number of F ligands, n", "about": "These values are gathered from the members' own records, and the series may have further members that aren't given here. A pair of members is compared in the methods that have both. The methods disagree on it if two put it in opposite orders, each by more than any stated margin, and it's otherwise too close to tell if one is within that margin. Signs are counted likewise. A percentage is null where the mean size is within the margin. Agreement between methods doesn't show that they're right.", "quantities": [{"quantity": "the threshold at 0 K of dissociative attachment, with the electron on what is lost, in eV", "methods_and_checks": ["A threshold is the least energy that an electron has to bring for the parts at rest, with no barrier or resonance calculated, and a negative one means that the step gives out energy. Single points in PySCF, in a triple-zeta basis with diffuse functions (quadruple zeta for CCSD(T)), on ωB97X-D3(BJ) structures, with a shared spin–orbit shift and, unless the value is vertical, zero-point energy. A member may never have been made. Each ion has the lowest form that any start reached. Other isomers weren't searched for, and may lie lower. Thresholds of attachment aren't checked against measurements."], "members": [{"member": "e⁻ + ReO2 → ReO + O⁻", "note": "The methods disagree on the spin of ReO: the doublet is lower in r²SCAN-D4, by up to 0.04 eV. The relaxed ReO is taken as the quartet in every method. The methods disagree on the spin of ReO: the sextet is lower in PBE0-D3(BJ) and r²SCAN-D4, by up to 0.15 eV. The relaxed ReO is taken as the quartet in every method. Its own record has more doubts.", "ωB97M-V": 5.16, "PBE0-D3(BJ)": 5.5, "r²SCAN-D4": 5.79, "B2GP-PLYP-D3(BJ)": 5.61, "CCSD(T)": 5.41}, {"member": "e⁻ + ReO2F → ReOF + O⁻", "ωB97M-V": 5.25, "PBE0-D3(BJ)": 5.39, "r²SCAN-D4": 5.65, "B2GP-PLYP-D3(BJ)": 5.78, "CCSD(T)": 5.57}, {"member": "e⁻ + ReO2F2 → ReOF2 + O⁻", "ωB97M-V": 3.98, "PBE0-D3(BJ)": 4.27, "r²SCAN-D4": 4.58, "B2GP-PLYP-D3(BJ)": 4.45, "CCSD(T)": 4.25}, {"member": "e⁻ + ReO2F3 → ReOF3 + O⁻", "note": "ωB97M-V is 0.47 eV from CCSD(T) for this value, so the main value is unsure. CCSD(T) is unsure, since its triples move it by 0.63 eV for this value.", "ωB97M-V": 3.93, "PBE0-D3(BJ)": 4.21, "r²SCAN-D4": 4.67, "B2GP-PLYP-D3(BJ)": 4.67, "CCSD(T)": 4.4}], "agreement": {"margin": 0.05, "all methods": {"on_each_member's_sign": {"agree": 4, "disagree": 0}, "on_each_pair's_order": {"agree": 4, "disagree": 2}}, "PBE0-D3(BJ) against ωB97M-V": {"on_each_member's_sign": {"agree": 4, "disagree": 0}, "on_each_pair's_order": {"agree": 4, "disagree": 1, "too_close_to_tell": 1}, "mean_difference": 0.262, "mean_absolute_difference_as_percent_of_the_mean_size": 5.7, "mean_absolute_difference_in_changes_between_members_as_percent_of_their_mean_size": 11.9}, "r²SCAN-D4 against ωB97M-V": {"on_each_member's_sign": {"agree": 4, "disagree": 0}, "on_each_pair's_order": {"agree": 4, "disagree": 1, "too_close_to_tell": 1}, "mean_difference": 0.593, "mean_absolute_difference_as_percent_of_the_mean_size": 12.9, "mean_absolute_difference_in_changes_between_members_as_percent_of_their_mean_size": 20.4}, "B2GP-PLYP-D3(BJ) against ωB97M-V": {"on_each_member's_sign": {"agree": 4, "disagree": 0}, "on_each_pair's_order": {"agree": 5, "disagree": 0, "too_close_to_tell": 1}, "mean_difference": 0.548, "mean_absolute_difference_as_percent_of_the_mean_size": 12.0, "mean_absolute_difference_in_changes_between_members_as_percent_of_their_mean_size": 18.1}, "CCSD(T) against ωB97M-V": {"on_each_member's_sign": {"agree": 4, "disagree": 0}, "on_each_pair's_order": {"agree": 5, "disagree": 0, "too_close_to_tell": 1}, "mean_difference": 0.328, "mean_absolute_difference_as_percent_of_the_mean_size": 7.2, "mean_absolute_difference_in_changes_between_members_as_percent_of_their_mean_size": 13.8}}}, {"quantity": "the threshold at 0 K of dissociative ionisation, in eV", "methods_and_checks": ["A threshold is the least energy that an electron has to bring for the parts at rest, with no barrier or resonance calculated, and a negative one means that the step gives out energy. Single points in PySCF, in a triple-zeta basis with diffuse functions (quadruple zeta for CCSD(T)), on ωB97X-D3(BJ) structures, with a shared spin–orbit shift and, unless the value is vertical, zero-point energy. A member may never have been made. Each ion has the lowest form that any start reached. Other isomers weren't searched for, and may lie lower. The check that follows covers only the members that are marked as within it. On 16 measured thresholds of dissociative ionisation (of halomethanes, three hydrides and three carbonyls), ωB97M-V is off by a mean of 0.25 eV (2.1%), which passes the limit of 3% that was set beforehand, as do its trends."], "members": [{"member": "e⁻ + ReO2 → ReO⁺ + O + 2 e⁻", "note": "The methods disagree on the spin of ReO⁺: the triplet is lower in B2GP-PLYP-D3(BJ), by up to 0.37 eV. The relaxed ReO⁺ is taken as the quintet in every method. The methods disagree on the spin of ReO⁺: the singlet is lower in B2GP-PLYP-D3(BJ), by up to 0.14 eV. The relaxed ReO⁺ is taken as the quintet in every method. Its own record has more doubts.", "ωB97M-V": 15.16, "PBE0-D3(BJ)": 15.11, "r²SCAN-D4": 15.51, "B2GP-PLYP-D3(BJ)": 15.66, "CCSD(T)": 15.2}, {"member": "e⁻ + ReO2F → ReOF⁺ + O + 2 e⁻", "note": "CCSD(T) is unsure, since its triples move it by 0.68 eV for this value.", "ωB97M-V": 15.99, "PBE0-D3(BJ)": 15.83, "r²SCAN-D4": 16.17, "B2GP-PLYP-D3(BJ)": 16.37, "CCSD(T)": 16.07}, {"member": "e⁻ + ReO2F2 → ReOF2⁺ + O + 2 e⁻", "note": "The methods disagree on the spin of ReOF2⁺: the singlet is lower in B2GP-PLYP-D3(BJ), by up to 0.04 eV. The relaxed ReOF2⁺ is taken as the triplet in every method.", "ωB97M-V": 15.15, "PBE0-D3(BJ)": 15.15, "r²SCAN-D4": 15.51, "B2GP-PLYP-D3(BJ)": 15.54, "CCSD(T)": 15.28}, {"member": "e⁻ + ReO2F3 → ReOF3⁺ + O + 2 e⁻", "ωB97M-V": 15.15, "PBE0-D3(BJ)": 15.22, "r²SCAN-D4": 15.61, "B2GP-PLYP-D3(BJ)": 15.57, "CCSD(T)": 15.47}], "agreement": {"margin": 0.05, "all methods": {"on_each_member's_sign": {"agree": 4, "disagree": 0}, "on_each_pair's_order": {"agree": 3, "disagree": 2, "too_close_to_tell": 1}}, "PBE0-D3(BJ) against ωB97M-V": {"on_each_member's_sign": {"agree": 4, "disagree": 0}, "on_each_pair's_order": {"agree": 3, "disagree": 0, "too_close_to_tell": 3}, "mean_difference": -0.035, "mean_absolute_difference_as_percent_of_the_mean_size": 0.5, "mean_absolute_difference_in_changes_between_members_as_percent_of_their_mean_size": 29.2}, "r²SCAN-D4 against ωB97M-V": {"on_each_member's_sign": {"agree": 4, "disagree": 0}, "on_each_pair's_order": {"agree": 3, "disagree": 0, "too_close_to_tell": 3}, "mean_difference": 0.337, "mean_absolute_difference_as_percent_of_the_mean_size": 2.2, "mean_absolute_difference_in_changes_between_members_as_percent_of_their_mean_size": 33.6}, "B2GP-PLYP-D3(BJ) against ωB97M-V": {"on_each_member's_sign": {"agree": 4, "disagree": 0}, "on_each_pair's_order": {"agree": 3, "disagree": 0, "too_close_to_tell": 3}, "mean_difference": 0.422, "mean_absolute_difference_as_percent_of_the_mean_size": 2.8, "mean_absolute_difference_in_changes_between_members_as_percent_of_their_mean_size": 15.4}, "CCSD(T) against ωB97M-V": {"on_each_member's_sign": {"agree": 4, "disagree": 0}, "on_each_pair's_order": {"agree": 3, "disagree": 0, "too_close_to_tell": 3}, "mean_difference": 0.142, "mean_absolute_difference_as_percent_of_the_mean_size": 0.9, "mean_absolute_difference_in_changes_between_members_as_percent_of_their_mean_size": 35.2}}}, {"quantity": "the threshold at 0 K of dissociative attachment, with the electron on what remains, in eV", "methods_and_checks": ["A threshold is the least energy that an electron has to bring for the parts at rest, with no barrier or resonance calculated, and a negative one means that the step gives out energy. Single points in PySCF, in a triple-zeta basis with diffuse functions (quadruple zeta for CCSD(T)), on ωB97X-D3(BJ) structures, with a shared spin–orbit shift and, unless the value is vertical, zero-point energy. A member may never have been made. Each ion has the lowest form that any start reached. Other isomers weren't searched for, and may lie lower. Thresholds of attachment aren't checked against measurements."], "members": [{"member": "e⁻ + ReO2 → ReO⁻ + O", "ωB97M-V": 4.93, "PBE0-D3(BJ)": 5.2, "r²SCAN-D4": 5.67, "B2GP-PLYP-D3(BJ)": 5.42, "CCSD(T)": 5.17}, {"member": "e⁻ + ReO2F → ReOF⁻ + O", "ωB97M-V": 4.48, "PBE0-D3(BJ)": 4.63, "r²SCAN-D4": 5.07, "B2GP-PLYP-D3(BJ)": 4.88, "CCSD(T)": 4.64}, {"member": "e⁻ + ReO2F2 → ReOF2⁻ + O", "note": "The methods disagree on the spin of ReOF2⁻: the singlet is lower in B2GP-PLYP-D3(BJ), by up to 0.06 eV. The relaxed ReOF2⁻ is taken as the triplet in every method. CCSD(T) is unsure, since its triples move it by 0.64 eV for this value.", "ωB97M-V": 3.78, "PBE0-D3(BJ)": 4.02, "r²SCAN-D4": 4.52, "B2GP-PLYP-D3(BJ)": 4.28, "CCSD(T)": 3.98}, {"member": "e⁻ + ReO2F3 → ReOF3⁻ + O", "note": "CCSD(T) is unsure, since its triples move it by 0.79 eV for this value.", "ωB97M-V": 2.37, "PBE0-D3(BJ)": 2.77, "r²SCAN-D4": 3.4, "B2GP-PLYP-D3(BJ)": 3.06, "CCSD(T)": 2.68}], "agreement": {"margin": 0.05, "all methods": {"on_each_member's_sign": {"agree": 4, "disagree": 0}, "on_each_pair's_order": {"agree": 6, "disagree": 0}}, "PBE0-D3(BJ) against ωB97M-V": {"on_each_member's_sign": {"agree": 4, "disagree": 0}, "on_each_pair's_order": {"agree": 6, "disagree": 0}, "mean_difference": 0.265, "mean_absolute_difference_as_percent_of_the_mean_size": 6.8, "mean_absolute_difference_in_changes_between_members_as_percent_of_their_mean_size": 9.3}, "r²SCAN-D4 against ωB97M-V": {"on_each_member's_sign": {"agree": 4, "disagree": 0}, "on_each_pair's_order": {"agree": 6, "disagree": 0}, "mean_difference": 0.775, "mean_absolute_difference_as_percent_of_the_mean_size": 19.9, "mean_absolute_difference_in_changes_between_members_as_percent_of_their_mean_size": 15.8}, "B2GP-PLYP-D3(BJ) against ωB97M-V": {"on_each_member's_sign": {"agree": 4, "disagree": 0}, "on_each_pair's_order": {"agree": 6, "disagree": 0}, "mean_difference": 0.52, "mean_absolute_difference_as_percent_of_the_mean_size": 13.4, "mean_absolute_difference_in_changes_between_members_as_percent_of_their_mean_size": 10.5}, "CCSD(T) against ωB97M-V": {"on_each_member's_sign": {"agree": 4, "disagree": 0}, "on_each_pair's_order": {"agree": 6, "disagree": 0}, "mean_difference": 0.227, "mean_absolute_difference_as_percent_of_the_mean_size": 5.8, "mean_absolute_difference_in_changes_between_members_as_percent_of_their_mean_size": 5.8}}}]}